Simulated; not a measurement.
{"formula": "Sr2MgZn2", "space_group": "C2/c", "property": "orbital make-up of the electronic states", "method": {"name": "r²SCAN, with Löwdin's projections of the states", "program": "our DFT code", "known_error": "In our tests on 61 crystals, our DFT code and VASP agreed within 0.05 eV on a centre and 1 point on a share nine times in ten, but another choice of orbitals often changes a share by 10 to 60% of itself, and typically moves a centre by 0.1 eV, or by 0.3 for an early metal's d and 0.7 for a metal's p."}, "notes": ["Our DFT code projects the states on free atoms' orbitals, made orthogonal by Löwdin's method, and our own script averages over energy, so counts and shares are approximate.", "A shell's centre is the mean energy of the middle 80% of its filled states, over all its element's atoms, and its marks are the means around their 10% and 90% points. Its count includes its share of the bonds, so a formally empty shell has one too.", "In our tests against measurement (in arXiv:1505.05245 and arXiv:2007.11150), r²SCAN put the d states of Zn and Cd 1.6 to 3.2 eV too high.", "Energies are from the Fermi level, and states are counted down to −17 eV. A shell may have gaps between its marks, so its centre is a mean and needn't be a level. Weight in a distant band can pull a mark far out, and the centre too.", "Densities of states are of both spins, and are converged to about 5%, except beside narrow peaks and in dips. Those at the Fermi level are averaged over about 0.1 eV, so beside a steep edge they take in its tail.", "The empty d shell of Sr is projected on for the shares, and not for the counts.", "The d shell of Sr is wide enough to take in part of the neighbours' states, so its weight at the Fermi level can be too high."], "caution": "Some of these results are doubtful; see the notes after them.", "structure": {"cell": {"a": 10.829, "b": 6.281, "c": 8.786, "beta": 103.61}, "sites": [["Sr", "8f", 0.1462, 0.1488, 0.145], ["Mg", "4e", 0, 0.6245, 0.25], ["Zn", "8f", 0.1462, 0.3486, 0.5002]], "relaxed_in": "r²SCAN", "starting_structure": "a calculated one from the Alexandria database"}, "values": {"filled_shells": {"Zn 3d": {"electrons_per_atom": 10.0, "centre_eV": -7.27, "lower_mark_eV": -7.5, "upper_mark_eV": -7.1}}, "states_at_the_fermi_level_per_eV_per_atom": 0.8, "mean_states_per_eV_per_atom_in_ranges_from_the_fermi_level": {"−1.5 to 0 eV": 0.54, "−0.3 to 0 eV": 0.8, "0 to 0.3 eV": 0.63, "0 to 1.5 eV": 0.73}, "shares_at_the_fermi_level_percent": {"Sr 4d": 53, "the rest": 47}, "states_at_the_fermi_level_per_eV_per_atom_of_its_element": {"Sr 4d": 1.06, "Zn 3d": 0.005}}, "ground_state": {"method": "r²SCAN", "program": "our DFT code", "energy_above_hull_meV_per_atom": 9, "magnetic_order": "none"}, "notes_on_the_results": {"notes": ["Within 1.5 eV of the Fermi level the density of states, per eV and atom and averaged over about 0.1 eV, is highest (1.13) at +1.05 eV. Within 1.5 eV of the Fermi level it is lowest (0.30) at −1.05 eV.", "The rest of the states lies in shells that aren't named, such as most elements' outer s, or in no orbital, as between the atoms. At the Fermi level it is so large that the named shells are a poor description. Most metals' empty p shells aren't projected on, so their neighbours' counts and shares take in part of that weight."]}, "run_times": {"this_property": ["Our DFT code, r²SCAN single point with density of states, 2 runs (10 atoms, 196 k-points, 1,152-point k-mesh for the density of states): 36 to 47 s each on 16 vCPUs (AMD EPYC).", "Of these, the runs added for the analysis of the shells (methods run: r²SCAN) used 13 vCPU-minutes.", "Of these, the runs added for the analysis of the Fermi level (methods run: r²SCAN) used 9.6 vCPU-minutes.", "A calculation may also rest on runs that weren't added for it."]}}